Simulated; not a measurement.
{"material": "amorphous SiO₂ on Si₃Ge", "family": "amorphous insulators on silicon, germanium and other cubic channels", "design": {"channel": "Si3Ge", "host": "Si", "guest": null, "share": 0.4, "nitrogen": 0}, "what": "one periodic stack of amorphous SiO₂ and Si₃Ge(001), with two interfaces", "formula": "Ge24O104Si108", "method": "A stack is periodic, with two abrupt interfaces on Si₃Ge(001), and has no native oxide, interlayer, hydrogen or fixed charge. The insulator has just enough extra anions to take the electrons of the faces' cut bonds. The channel is an unstrained, ordered cell of eight atoms, and not a random alloy. The insulator was melted and quenched between the faces by the learned potential PET-MAD, with every mass set to 25 u, under restraints that keep the channel whole, its back bonds free of anions, the anions apart and the film unpolarised. Then r²SCAN relaxed it for up to about eight steps at one k-point, with the channel's inner planes held, and lined up the two sides by the potentials at their atoms. The insulator's edges are medians over 6 cells of the glass alone, which PET-MAD quenched and r²SCAN relaxed. They are from PBE0 with 1/ε∞ of exact exchange, in one snapshot of PET-MAD's zero-point and 300 K vibrations. The channel's edges are HSE06's at r²SCAN's lattice, with the valence edge raised as spin–orbit coupling raises r²SCAN's. The code is our DFT code, but for the channel's lattice and spin–orbit shift and the glass's ε∞, which are VASP's.", "check_against_measurements": {"summary": "This method failed its check, against internal photoemission from one group on 12 channels and photoemission from seven groups on silicon. Between channels, a change in the insulator's conduction edge over the channel's valence edge was 0.68 eV off (root mean square), where 0.5 was allowed and predicting no change gives 0.70. A change of insulator was 0.69 eV off for electrons, against 0.64, and 0.87 for holes, against 0.92. Without silica, both were about twice as far off as predicting no change. Against internal photoemission, the conduction edges of insulators other than silica lay 0.5 eV too low on silicon, on average, and 0.5 eV too high on germanium. Barriers for holes were 0.7 eV too high on average, and Al₂O₃'s and HfO₂'s on silicon 0.9 to 2.3 eV too high. Nine of the alloy channels weren't compared, SiGe among them. The channel's gap, which the barrier for electrons subtracts, is unchecked, as are the density, the permittivity and the bonds.", "properties": {}}, "caveats": ["The potential feels no long-range field, and it sets where the ions near the interface end up, and so the interface's dipole. Melting eight pairs again in r²SCAN moved their mean barriers by up to 0.7 eV, and the standard errors leave that out.", "A stack has a gap if r²SCAN gives it over 0.3 eV at its one k-point. The others are averaged in, and the mean is unsound if they are the majority.", "By our own rule, a cell is partly crystallised if its cations' strongest Bragg peak is over half a perfect crystal's. Glassy ones have 0.15 to 0.4 of it, and some lie between.", "The hybrid's gaps of these glasses can miss those of real films by about 2 eV either way. Silica's is 9.9 eV against a measured 8.9 (Afanas'ev and Stesmans, 2000)."], "against_photoemission": "This very pair wasn't compared. In the check's SiO₂ on Si, the insulator's conduction edge over the channel's valence edge is 0.11 eV below the median of 3 series of measurements (whose values span 0.2 eV), and the barrier for holes is 1.13 eV above the median of 5 series of measurements (whose values span 0.5 eV). This design may miss by another amount.", "this_stack": {"electron_barrier_ev": 3.946, "hole_barrier_ev": 4.968, "r2scan_gap_at_one_k_point_ev": 0.634}, "mean_of_all_stacks": {"electron_barrier_ev": 3.341, "hole_barrier_ev": 5.574, "percent_with_a_gap": 80.0}, "partly_crystallised": false, "strongest_bragg_peak_of_the_cations": 0.189, "mean_atom_of_the_channel_faces": {"bonds_to_insulator_anions": 1.938, "bonds_to_insulator_cations": 0.0, "bonds_along_the_face": 0.0, "share_with_under_four_bonds": 0.125}, "largest_force_left_ev_angstrom": 0.101, "quench_ps": 13.8, "structure_from_learned_potential": {"lattice_angstrom": [[10.99, 0.0, 0.0], [0.0, 10.99, 0.0], [0.0, 0.0, 33.463]], "sites_fractional": [["Si", 0.9876, 0.0034, 0.4116], ["Si", 0.2919, 0.2974, 0.4063], ["Si", 0.9818, 0.4679, 0.4155], ["Si", 0.2762, 0.7826, 0.4133], ["Si", 0.4748, 0.9787, 0.3983], ["Si", 0.761, 0.2766, 0.4065], ["Si", 0.5162, 0.5056, 0.4127], ["Si", 0.7405, 0.7159, 0.4209], ["Ge", 0.1254, 0.377, 0.3701], ["Si", 0.3774, 0.1382, 0.3674], ["Ge", 0.1207, 0.8745, 0.3731], ["Si", 0.3827, 0.6335, 0.3745], ["Ge", 0.6258, 0.3855, 0.3662], ["Si", 0.8643, 0.123, 0.37], ["Ge", 0.6405, 0.8651, 0.3743], ["Si", 0.8842, 0.626, 0.3756], ["Si", 0.9978, 0.2469, 0.3296], ["Ge", 0.2475, 0.0013, 0.3291], ["Si", 0.0009, 0.7484, 0.3307], ["Ge", 0.254, 0.51, 0.3302], ["Si", 0.5059, 0.2542, 0.3268], ["Ge", 0.7469, 0.9996, 0.3281], ["Si", 0.5013, 0.7511, 0.3301], ["Ge", 0.7598, 0.5092, 0.3284], ["Si", 0.1236, 0.1264, 0.2874], ["Si", 0.3764, 0.3736, 0.2874], ["Si", 0.1236, 0.6264, 0.2874], ["Si", 0.3764, 0.8736, 0.2874], ["Si", 0.6236, 0.1264, 0.2874], ["Si", 0.8764, 0.3736, 0.2874], ["Si", 0.6236, 0.6264, 0.2874], ["Si", 0.8764, 0.8736, 0.2874], ["Si", 0.9986, 0.0014, 0.2472], ["Si", 0.2514, 0.2486, 0.2472], ["Si", 0.9986, 0.5014, 0.2472], ["Si", 0.2514, 0.7486, 0.2472], ["Si", 0.4986, 0.0014, 0.2472], ["Si", 0.7514, 0.2486, 0.2472], ["Si", 0.4986, 0.5014, 0.2472], ["Si", 0.7514, 0.7486, 0.2472], ["Ge", 0.1236, 0.3736, 0.2062], ["Si", 0.3764, 0.1264, 0.2062], ["Ge", 0.1236, 0.8736, 0.2062], ["Si", 0.3764, 0.6264, 0.2062], ["Ge", 0.6236, 0.3736, 0.2062], ["Si", 0.8764, 0.1264, 0.2062], ["Ge", 0.6236, 0.8736, 0.2062], ["Si", 0.8764, 0.6264, 0.2062], ["Si", 0.9986, 0.2486, 0.1642], ["Ge", 0.2514, 0.0014, 0.1642], ["Si", 0.9986, 0.7486, 0.1642], ["Ge", 0.2514, 0.5014, 0.1642], ["Si", 0.4986, 0.2486, 0.1642], ["Ge", 0.7514, 0.0014, 0.1642], ["Si", 0.4986, 0.7486, 0.1642], ["Ge", 0.7514, 0.5014, 0.1642], ["Si", 0.1236, 0.1264, 0.1232], ["Si", 0.3764, 0.3736, 0.1232], ["Si", 0.1236, 0.6264, 0.1232], ["Si", 0.3764, 0.8736, 0.1232], ["Si", 0.6236, 0.1264, 0.1232], ["Si", 0.8764, 0.3736, 0.1232], ["Si", 0.6236, 0.6264, 0.1232], ["Si", 0.8764, 0.8736, 0.1232], ["Si", 0.9985, 0.0012, 0.0844], ["Si", 0.2594, 0.2458, 0.0808], ["Si", 0.996, 0.4997, 0.0825], ["Si", 0.2513, 0.7512, 0.084], ["Si", 0.4929, 0.0087, 0.0824], ["Si", 0.7516, 0.2543, 0.0812], ["Si", 0.5064, 0.4913, 0.0813], ["Si", 0.7544, 0.7477, 0.0853], ["Ge", 0.1176, 0.3625, 0.0432], ["Si", 0.3948, 0.1394, 0.0335], ["Ge", 0.1192, 0.8727, 0.0435], ["Si", 0.3807, 0.625, 0.0464], ["Ge", 0.6351, 0.3756, 0.0325], ["Si", 0.8855, 0.1322, 0.0443], ["Ge", 0.6262, 0.8767, 0.0498], ["Si", 0.8748, 0.6309, 0.0424], ["Si", 0.0104, 0.2345, 0.9974], ["Ge", 0.2246, 0.0275, 0.0038], ["Si", 0.025, 0.7211, 0.0034], ["Ge", 0.2433, 0.507, 0.0067], ["Si", 0.5653, 0.2213, 0.9843], ["Ge", 0.7544, 0.9991, 0.009], ["Si", 0.512, 0.7476, 0.0102], ["Ge", 0.7295, 0.5532, 0.9931], ["O", 0.6439, 0.0979, 0.9835], ["O", 0.2892, 0.3307, 0.7515], ["Si", 0.8312, 0.9335, 0.8157], ["O", 0.608, 0.0063, 0.8684], ["Si", 0.4042, 0.7542, 0.8201], ["O", 0.3236, 0.721, 0.7088], ["O", 0.5481, 0.4495, 0.4571], ["O", 0.8439, 0.8876, 0.9856], ["O", 0.5172, 0.1998, 0.5629], ["O", 0.9274, 0.6145, 0.6133], ["O", 0.3191, 0.7212, 0.8582], ["O", 0.2297, 0.8676, 0.527], ["Si", 0.0388, 0.8418, 0.7047], ["O", 0.6359, 0.5443, 0.727], ["O", 0.9512, 0.7637, 0.6747], ["O", 0.4461, 0.4256, 0.8247], ["O", 0.9157, 0.5487, 0.8776], ["O", 0.117, 0.4209, 0.5336], ["Si", 0.1316, 0.1688, 0.4602], ["O", 0.3294, 0.5114, 0.8884], ["Si", 0.6805, 0.6851, 0.8256], ["O", 0.4379, 0.8968, 0.8268], ["O", 0.7372, 0.5528, 0.6553], ["O", 0.3652, 0.3211, 0.6345], ["O", 0.213, 0.1465, 0.8233], ["O", 0.6551, 0.3743, 0.5175], ["Si", 0.61, 0.5415, 0.6794], ["Si", 0.5442, 0.3213, 0.8125], ["O", 0.0161, 0.3332, 0.6911], ["O", 0.1425, 0.9004, 0.8747], ["Si", 0.0282, 0.3312, 0.6433], ["Si", 0.6346, 0.1646, 0.5901], ["O", 0.749, 0.4915, 0.5789], ["O", 0.583, 0.2617, 0.8553], ["O", 0.848, 0.9071, 0.5288], ["O", 0.1401, 0.4176, 0.6321], ["O", 0.2129, 0.4434, 0.8188], ["Si", 0.8264, 0.5108, 0.6196], ["O", 0.322, 0.7858, 0.6345], ["Si", 0.948, 0.7533, 0.6261], ["O", 0.9229, 0.7816, 0.8936], ["O", 0.0365, 0.2469, 0.486], ["O", 0.1213, 0.1382, 0.9855], ["Si", 0.9484, 0.331, 0.734], ["Si", 0.7384, 0.0303, 0.889], ["O", 0.8131, 0.0137, 0.7755], ["O", 0.8039, 0.7593, 0.4639], ["Si", 0.8275, 0.951, 0.5761], ["O", 0.43, 0.847, 0.9846], ["O", 0.4498, 0.8817, 0.9072], ["Si", 0.3801, 0.2156, 0.7467], ["Si", 0.1291, 0.9866, 0.9133], ["O", 0.0605, 0.0901, 0.7694], ["Si", 0.2335, 0.6889, 0.7452], ["O", 0.2248, 0.746, 0.4567], ["O", 0.1214, 0.0898, 0.5503], ["Si", 0.1941, 0.0579, 0.7853], ["Si", 0.7798, 0.5398, 0.8972], ["O", 0.0002, 0.9764, 0.9337], ["O", 0.3772, 0.8933, 0.4217], ["O", 0.1736, 0.0403, 0.4785], ["Si", 0.2644, 0.1601, 0.8677], ["O", 0.3163, 0.5482, 0.6582], ["O", 0.6011, 0.6561, 0.9863], ["O", 0.9706, 0.8941, 0.812], ["O", 0.6263, 0.626, 0.4226], ["O", 0.8876, 0.3826, 0.5254], ["O", 0.6964, 0.6324, 0.8707], ["Si", 0.1785, 0.7452, 0.5028], ["O", 0.3417, 0.355, 0.5283], ["O", 0.4925, 0.2279, 0.4858], ["Si", 0.9286, 0.0629, 0.7498], ["O", 0.6945, 0.249, 0.4492], ["Si", 0.7213, 0.4878, 0.7621], ["Si", 0.2691, 0.642, 0.8952], ["Si", 0.0968, 0.8517, 0.8305], ["Si", 0.3611, 0.8432, 0.9422], ["Si", 0.0782, 0.0807, 0.5963], ["O", 0.7217, 0.4053, 0.8953], ["O", 0.9292, 0.3081, 0.9685], ["O", 0.9558, 0.9556, 0.7179], ["Si", 0.7614, 0.3746, 0.5499], ["O", 0.4796, 0.2224, 0.783], ["O", 0.1332, 0.6228, 0.001], ["O", 0.5566, 0.278, 0.939], ["O", 0.555, 0.4086, 0.6693], ["O", 0.7377, 0.8208, 0.8204], ["O", 0.2983, 0.5032, 0.5836], ["O", 0.3189, 0.7213, 0.7829], ["Si", 0.906, 0.8434, 0.4883], ["O", 0.9407, 0.0304, 0.5926], ["O", 0.343, 0.0969, 0.5288], ["O", 0.9402, 0.9468, 0.4544], ["O", 0.2351, 0.6151, 0.5195], ["O", 0.1953, 0.917, 0.8008], ["O", 0.5343, 0.686, 0.8172], ["O", 0.9007, 0.3852, 0.627], ["Si", 0.4705, 0.9658, 0.8679], ["Si", 0.322, 0.4207, 0.8505], ["O", 0.1537, 0.8909, 0.6794], ["Si", 0.4182, 0.2245, 0.5277], ["O", 0.0193, 0.4792, 0.4633], ["O", 0.2425, 0.942, 0.9473], ["O", 0.3006, 0.0905, 0.7532], ["Si", 0.3736, 0.6807, 0.6658], ["O", 0.6996, 0.0284, 0.5834], ["O", 0.3833, 0.0796, 0.8746], ["Si", 0.8993, 0.8627, 0.9374], ["O", 0.4439, 0.2185, 0.7026], ["O", 0.2485, 0.2528, 0.4507], ["O", 0.1954, 0.5475, 0.7477], ["O", 0.8422, 0.4315, 0.7411], ["O", 0.8328, 0.0275, 0.8524], ["Si", 0.5979, 0.3265, 0.4763], ["O", 0.3888, 0.4038, 0.4093], ["O", 0.1644, 0.1229, 0.9011], ["O", 0.6548, 0.3814, 0.7879], ["O", 0.0537, 0.3595, 0.7668], ["O", 0.9893, 0.7549, 0.9591], ["O", 0.5202, 0.655, 0.6668], ["O", 0.0692, 0.1275, 0.4188], ["O", 0.886, 0.197, 0.7355], ["O", 0.126, 0.6278, 0.9032], ["O", 0.7484, 0.5976, 0.7933], ["O", 0.3032, 0.2968, 0.8747], ["Si", 0.0136, 0.3847, 0.5017], ["O", 0.1035, 0.7624, 0.7402], ["O", 0.0636, 0.2014, 0.6232], ["Si", 0.0044, 0.667, 0.8786], ["O", 0.0854, 0.7881, 0.6112], ["O", 0.0282, 0.764, 0.5009], ["O", 0.7855, 0.5736, 0.9444], ["Si", 0.1939, 0.8629, 0.634], ["Si", 0.2211, 0.0171, 0.5236], ["O", 0.7391, 0.1669, 0.9067], ["Si", 0.2527, 0.4749, 0.539], ["O", 0.0706, 0.7069, 0.836], ["Si", 0.1875, 0.4195, 0.7713], ["O", 0.7458, 0.254, 0.5774], ["O", 0.7697, 0.9262, 0.9204], ["O", 0.8702, 0.3712, 0.4173], ["O", 0.1904, 0.9969, 0.6137], ["Si", 0.6491, 0.2795, 0.8986], ["O", 0.8384, 0.831, 0.6048], ["O", 0.3176, 0.7053, 0.9362], ["Si", 0.2825, 0.4427, 0.6272], ["Si", 0.4864, 0.2816, 0.6603], ["O", 0.5797, 0.1912, 0.6354]]}, "structure_after_r2scan": {"lattice_angstrom": [[10.99, 0.0, 0.0], [0.0, 10.99, 0.0], [0.0, 0.0, 33.463]], "sites_fractional": [["Si", 0.9854, 0.9993, 0.4099], ["Si", 0.29, 0.2926, 0.4062], ["Si", 0.9759, 0.4615, 0.4149], ["Si", 0.275, 0.7783, 0.412], ["Si", 0.4716, 0.9725, 0.3964], ["Si", 0.7586, 0.2697, 0.4044], ["Si", 0.5151, 0.5002, 0.4115], ["Si", 0.7371, 0.7101, 0.4181], ["Ge", 0.1229, 0.3724, 0.3705], ["Si", 0.3777, 0.1365, 0.3673], ["Ge", 0.1193, 0.8708, 0.3727], ["Si", 0.3816, 0.6301, 0.3743], ["Ge", 0.6246, 0.3819, 0.365], ["Si", 0.8624, 0.1181, 0.3688], ["Ge", 0.6396, 0.863, 0.3739], ["Si", 0.8834, 0.6213, 0.3753], ["Si", 0.9963, 0.2449, 0.3291], ["Ge", 0.2467, 0.9995, 0.329], ["Si", 0.9986, 0.7457, 0.33], ["Ge", 0.2519, 0.5074, 0.3302], ["Si", 0.5038, 0.252, 0.3259], ["Ge", 0.7444, 0.9964, 0.3271], ["Si", 0.4985, 0.7486, 0.3297], ["Ge", 0.7593, 0.5077, 0.3277], ["Si", 0.1236, 0.1264, 0.2874], ["Si", 0.3764, 0.3736, 0.2874], ["Si", 0.1236, 0.6264, 0.2874], ["Si", 0.3764, 0.8736, 0.2874], ["Si", 0.6236, 0.1264, 0.2874], ["Si", 0.8764, 0.3736, 0.2874], ["Si", 0.6236, 0.6264, 0.2874], ["Si", 0.8764, 0.8736, 0.2874], ["Si", 0.9986, 0.0014, 0.2472], ["Si", 0.2514, 0.2486, 0.2472], ["Si", 0.9986, 0.5014, 0.2472], ["Si", 0.2514, 0.7486, 0.2472], ["Si", 0.4986, 0.0014, 0.2472], ["Si", 0.7514, 0.2486, 0.2472], ["Si", 0.4986, 0.5014, 0.2472], ["Si", 0.7514, 0.7486, 0.2472], ["Ge", 0.1236, 0.3736, 0.2062], ["Si", 0.3764, 0.1264, 0.2062], ["Ge", 0.1236, 0.8736, 0.2062], ["Si", 0.3764, 0.6264, 0.2062], ["Ge", 0.6236, 0.3736, 0.2062], ["Si", 0.8764, 0.1264, 0.2062], ["Ge", 0.6236, 0.8736, 0.2062], ["Si", 0.8764, 0.6264, 0.2062], ["Si", 0.9986, 0.2486, 0.1642], ["Ge", 0.2514, 0.0014, 0.1642], ["Si", 0.9986, 0.7486, 0.1642], ["Ge", 0.2514, 0.5014, 0.1642], ["Si", 0.4986, 0.2486, 0.1642], ["Ge", 0.7514, 0.0014, 0.1642], ["Si", 0.4986, 0.7486, 0.1642], ["Ge", 0.7514, 0.5014, 0.1642], ["Si", 0.1236, 0.1264, 0.1232], ["Si", 0.3764, 0.3736, 0.1232], ["Si", 0.1236, 0.6264, 0.1232], ["Si", 0.3764, 0.8736, 0.1232], ["Si", 0.6236, 0.1264, 0.1232], ["Si", 0.8764, 0.3736, 0.1232], ["Si", 0.6236, 0.6264, 0.1232], ["Si", 0.8764, 0.8736, 0.1232], ["Si", 0.9973, 0.001, 0.0841], ["Si", 0.2573, 0.2465, 0.0808], ["Si", 0.9944, 0.5012, 0.0822], ["Si", 0.2483, 0.7534, 0.0842], ["Si", 0.4917, 0.0085, 0.0823], ["Si", 0.7514, 0.2542, 0.0806], ["Si", 0.507, 0.4906, 0.0814], ["Si", 0.7525, 0.7488, 0.0848], ["Ge", 0.1093, 0.3548, 0.0427], ["Si", 0.3919, 0.1383, 0.0327], ["Ge", 0.1159, 0.8713, 0.0422], ["Si", 0.3835, 0.629, 0.0478], ["Ge", 0.6332, 0.3749, 0.0312], ["Si", 0.8806, 0.127, 0.0434], ["Ge", 0.6206, 0.8747, 0.0486], ["Si", 0.8718, 0.6306, 0.0413], ["Si", 0.0009, 0.2259, 0.9956], ["Ge", 0.22, 0.0284, 0.0046], ["Si", 0.0195, 0.7213, 0.0021], ["Ge", 0.2269, 0.5179, 0.0175], ["Si", 0.5582, 0.2187, 0.9851], ["Ge", 0.7472, 0.9975, 0.008], ["Si", 0.5086, 0.7466, 0.008], ["Ge", 0.7258, 0.5516, 0.9924], ["O", 0.6412, 0.0983, 0.9822], ["O", 0.2785, 0.3188, 0.7499], ["Si", 0.818, 0.9242, 0.8128], ["O", 0.5905, 0.0001, 0.8672], ["Si", 0.3927, 0.741, 0.8174], ["O", 0.3086, 0.7014, 0.7064], ["O", 0.5486, 0.4421, 0.4557], ["O", 0.8292, 0.8852, 0.9823], ["O", 0.5131, 0.1862, 0.5599], ["O", 0.9151, 0.5904, 0.6117], ["O", 0.3075, 0.7099, 0.8556], ["O", 0.2232, 0.8609, 0.5257], ["Si", 0.0254, 0.8244, 0.7011], ["O", 0.621, 0.5217, 0.7256], ["O", 0.9383, 0.7438, 0.6716], ["O", 0.4329, 0.4154, 0.8218], ["O", 0.9042, 0.5397, 0.876], ["O", 0.1138, 0.413, 0.532], ["Si", 0.1273, 0.1635, 0.4592], ["O", 0.3205, 0.502, 0.8862], ["Si", 0.6689, 0.6736, 0.823], ["O", 0.4291, 0.8828, 0.8235], ["O", 0.726, 0.5331, 0.6548], ["O", 0.3553, 0.3006, 0.6317], ["O", 0.1862, 0.1398, 0.8208], ["O", 0.6536, 0.3552, 0.5151], ["Si", 0.5974, 0.5193, 0.6779], ["Si", 0.5323, 0.3108, 0.8117], ["O", 0.0111, 0.3245, 0.6901], ["O", 0.1343, 0.8895, 0.8745], ["Si", 0.0175, 0.3094, 0.6423], ["Si", 0.6269, 0.1451, 0.5878], ["O", 0.7343, 0.4671, 0.5791], ["O", 0.5674, 0.2551, 0.8552], ["O", 0.841, 0.8938, 0.526], ["O", 0.1289, 0.3889, 0.6259], ["O", 0.2003, 0.434, 0.8169], ["Si", 0.814, 0.4875, 0.6192], ["O", 0.3078, 0.7574, 0.6315], ["Si", 0.9351, 0.7303, 0.6231], ["O", 0.913, 0.7724, 0.8925], ["O", 0.0306, 0.2403, 0.4846], ["O", 0.1172, 0.1355, 0.9842], ["Si", 0.9388, 0.3166, 0.7323], ["Si", 0.7233, 0.0243, 0.8856], ["O", 0.8046, 0.9931, 0.7703], ["O", 0.7997, 0.7525, 0.461], ["Si", 0.8181, 0.9308, 0.5737], ["O", 0.4238, 0.8412, 0.9817], ["O", 0.4319, 0.8757, 0.9041], ["Si", 0.3695, 0.2031, 0.7455], ["Si", 0.1201, 0.9784, 0.9126], ["O", 0.0507, 0.0704, 0.7635], ["Si", 0.2185, 0.6744, 0.7434], ["O", 0.226, 0.7383, 0.4557], ["O", 0.1119, 0.0811, 0.5501], ["Si", 0.1804, 0.0461, 0.7835], ["Si", 0.7688, 0.5319, 0.8959], ["O", 0.9891, 0.9726, 0.9317], ["O", 0.3746, 0.8907, 0.4207], ["O", 0.1654, 0.034, 0.4778], ["Si", 0.2467, 0.1515, 0.8643], ["O", 0.2969, 0.5224, 0.6586], ["O", 0.5961, 0.6529, 0.9846], ["O", 0.9594, 0.8914, 0.8137], ["O", 0.6233, 0.62, 0.4212], ["O", 0.8845, 0.3721, 0.5262], ["O", 0.6849, 0.6217, 0.8682], ["Si", 0.1747, 0.7381, 0.5012], ["O", 0.3398, 0.3493, 0.527], ["O", 0.4843, 0.2195, 0.4834], ["Si", 0.918, 0.0463, 0.7447], ["O", 0.6851, 0.2361, 0.4455], ["Si", 0.7105, 0.4726, 0.7609], ["Si", 0.2593, 0.6322, 0.8933], ["Si", 0.0855, 0.8435, 0.8305], ["Si", 0.3488, 0.8356, 0.9403], ["Si", 0.0678, 0.0601, 0.5957], ["O", 0.7106, 0.3975, 0.8943], ["O", 0.9272, 0.3024, 0.9656], ["O", 0.9433, 0.9416, 0.7115], ["Si", 0.7557, 0.3547, 0.5487], ["O", 0.4703, 0.2122, 0.7813], ["O", 0.1295, 0.6234, 0.9958], ["O", 0.5468, 0.2736, 0.9392], ["O", 0.5458, 0.3865, 0.6666], ["O", 0.7268, 0.8094, 0.818], ["O", 0.2917, 0.4917, 0.5831], ["O", 0.3056, 0.7088, 0.7805], ["Si", 0.9016, 0.8349, 0.4854], ["O", 0.9321, 0.0067, 0.5911], ["O", 0.3328, 0.0922, 0.5277], ["O", 0.9358, 0.9406, 0.4523], ["O", 0.231, 0.6088, 0.5189], ["O", 0.1839, 0.9066, 0.8002], ["O", 0.5229, 0.6725, 0.8142], ["O", 0.8883, 0.3617, 0.6266], ["Si", 0.4547, 0.9561, 0.8643], ["Si", 0.31, 0.4115, 0.8484], ["O", 0.1414, 0.8683, 0.6755], ["Si", 0.4123, 0.2167, 0.5257], ["O", 0.0124, 0.4734, 0.463], ["O", 0.2315, 0.9338, 0.9462], ["O", 0.2909, 0.0785, 0.7529], ["Si", 0.3576, 0.6551, 0.6641], ["O", 0.6902, 0.008, 0.5813], ["O", 0.3655, 0.0692, 0.8669], ["Si", 0.8889, 0.8586, 0.9352], ["O", 0.4313, 0.2019, 0.7008], ["O", 0.2447, 0.2471, 0.4503], ["O", 0.1783, 0.5337, 0.7461], ["O", 0.8313, 0.416, 0.7398], ["O", 0.8082, 0.0271, 0.8466], ["Si", 0.5927, 0.315, 0.4737], ["O", 0.385, 0.4008, 0.4094], ["O", 0.1538, 0.1144, 0.8995], ["O", 0.6467, 0.3682, 0.7881], ["O", 0.0426, 0.3423, 0.7657], ["O", 0.9807, 0.7541, 0.958], ["O", 0.5041, 0.6289, 0.6647], ["O", 0.0673, 0.1227, 0.4176], ["O", 0.8767, 0.1821, 0.7315], ["O", 0.1161, 0.6179, 0.9009], ["O", 0.737, 0.5867, 0.7904], ["O", 0.2894, 0.2869, 0.8718], ["Si", 0.0082, 0.3773, 0.5009], ["O", 0.0894, 0.7499, 0.7378], ["O", 0.0486, 0.1733, 0.6259], ["Si", 0.9934, 0.6575, 0.8772], ["O", 0.0722, 0.7642, 0.6077], ["O", 0.0247, 0.7564, 0.4976], ["O", 0.7764, 0.5685, 0.9427], ["Si", 0.1818, 0.8375, 0.6304], ["Si", 0.212, 0.0103, 0.5229], ["O", 0.7256, 0.1592, 0.9047], ["Si", 0.2485, 0.4677, 0.5379], ["O", 0.0572, 0.6987, 0.8342], ["Si", 0.1751, 0.4059, 0.7698], ["O", 0.7411, 0.2309, 0.5748], ["O", 0.7613, 0.9194, 0.9157], ["O", 0.8649, 0.3642, 0.4179], ["O", 0.1806, 0.9717, 0.6102], ["Si", 0.6362, 0.2729, 0.8982], ["O", 0.8269, 0.8072, 0.6008], ["O", 0.3078, 0.6971, 0.934], ["Si", 0.2707, 0.4215, 0.6251], ["Si", 0.4753, 0.2607, 0.6581], ["O", 0.5685, 0.1706, 0.6328]]}, "definitions": "The barrier for holes is the channel's valence edge less the insulator's, and that for electrons is the insulator's conduction edge less the channel's. By our own rule, the glass's valence edge passes over one filled level for every 20 anions, which in oxides usually puts it 0.2 to 0.7 eV under the highest, and with nitrogen can put it further. Its conduction edge passes over up to as many empty levels that are spread over fewer than ten atoms.", "run_times": ["r²SCAN and HSE06 on the channel's crystal in our DFT code (8 atoms): 120 s on 16 vCPUs (Intel Xeon).", "melt, quench and vibrations of the glass with PET-MAD, 6 runs (117 atoms): 2,438 to 2,602 s each on 4 vCPUs (AMD EPYC).", "r²SCAN relaxation of the glass in our DFT code, 6 runs (117 atoms): 114 to 294 s each on 16 vCPUs (AMD EPYC, Intel Xeon).", "levels of the glass in our DFT code, once with HSE06 and twice with dielectric-dependent PBE0, 6 runs (117 atoms): 205 to 374 s each on 16 vCPUs (AMD EPYC, Intel Xeon).", "melt and quench of the insulator on the channel with PET-MAD, 10 runs (236 atoms): 714 to 3,580 s each on 16 vCPUs (AMD EPYC, Intel Xeon).", "r²SCAN relaxation of the stack in our DFT code, 10 runs (236 atoms): 109 to 450 s each on 16 vCPUs (AMD EPYC, Intel Xeon)."]}